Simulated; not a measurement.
{"formula": "La3Cu2In", "space_group": "P4/mmm", "property": "optical response and colour of a metal", "method": {"name": "r²SCAN", "program": "dft", "known_error": "In our tests on 21 metals, its reflectance near 633 nm missed the measured one by 4 percentage points in the median, but by 19 to 28 in copper, TiN and AuAl₂, and in an earlier test by 38 in VN."}, "notes": ["The spectrum is that of independent particles, without local fields or spin–orbit coupling. The free electrons' damping isn't calculated, but taken as 0.1 eV. The transitions between bands are smeared by 0.1 eV, and their lifetimes, which would smooth peaks and dips, are left out.", "A reflectance is a flat surface's at normal incidence, and the colour is that of its mirror reflection in daylight. They and ε are means over polarisations. The film is free-standing and has that mean ε, and the sunlight is AM1.5G. The sphere is far smaller than the wavelength, and a value for a range is a mean over photon energy. The dip is the lowest clear local minimum from 390 to 750 nm, and its place is only rough.", "r²SCAN puts the filled d bands of Cu too high, so any transitions from them begin too low, in a true metal by some tenths of an eV. These are the figures of the magnetic order that is given, and can change much with that order. The plasma energy and colour can be far off if the moments are false. r²SCAN misplaces the f levels of La, so the transitions from or to them are unreliable.", "The lowest plasmon is taken as the first energy at which ε₁ rises through zero with an ε₂ under 2, or under 5 if that zero is sharp. The strongest peak of energy loss can lie far higher. Over 8 eV ε₁ often grazes zero, so the plasmon can be many eV wide, and another zero could have counted. Its energy hasn't been tested against measurement."], "caution": "The crystal's structure or ground state is in some doubt; see the notes after the results.", "structure": {"cell": {"a": 3.681, "c": 11.684}, "sites": [["La", "1a", 0, 0, 0], ["La", "2g", 0, 0, 0.3086], ["Cu", "2h", 0.5, 0.5, 0.151], ["In", "1d", 0.5, 0.5, 0.5]], "relaxed_in": "r²SCAN", "starting_structure": "a calculated one from the Alexandria database"}, "values": {"unscreened_plasma_energy_of_free_electrons_eV": 4.14, "polarisation_of_plasmon_and_onset": "none, as they are those of the mean ε", "lowest_plasmon_eV": 11.26, "interband_onset_eV": null, "reflectance_percent": {"450 nm": 54, "550 nm": 58, "633 nm": 53, "650 nm": 53}, "permittivity_at_633_nm": {"ε1": -0.75, "ε2": 18}, "dip_in_reflectance": {"wavelength_nm": 650, "reflectance_percent": 53}, "interband_ε2": {"0.5 eV": 63, "0.75 eV": 35, "1 eV": 25, "1.25 eV": 26, "1.5 eV": 22, "2 eV": 19, "3 eV": 9.3, "5 eV": 7.2}, "plasmonic_quality_−ε1/ε2_at_633_nm": 0.04, "colour_CIELAB": {"L*": 80, "a*": -5, "b*": 3, "C*": 6}, "sunlight_absorbed_by_an_opaque_piece_percent": 40, "daylight_through_a_10_nm_film_percent": 24, "width_of_hyperbolic_range_eV": 0.0, "absorption_of_a_small_sphere_in_water_um2_per_um3": {"400 to 700 nm": 20, "700 to 1350 nm": 6.1}, "mean_interband_ε2_from_800_to_2500_nm": 32}, "ground_state": {"method": "r²SCAN", "program": "dft", "energy_above_hull_meV_per_atom": 68, "magnetic_order": "ferromagnetic", "kind_of_order_is_decided_in_this_method": false}, "notes_on_the_results": {"notes": ["The free electrons' plasma energy is 4.14 eV (4.2 across c and 4.1 along c). With the transitions between bands, the lowest plasmon lies at 11.26 eV, where the mean ε₁ rises through zero and ε₂, with the free electrons' part, is 0.44.", "The mean ε₂ of the transitions between bands is already over 1 at 0.3 eV, the lowest energy that is looked at, so no onset is given. A clear window, in which it stays under 1 just above the plasmon, is looked for only where the plasmon lies under 5 eV.", "At 633 nm, by axis, ε is 0.17 + 19i across c and −2.6 + 18i along c.", "The absorption of a small sphere of it in water has no strong, clear peak between 0.5 and 5 eV, but rises to 74 μm² per μm³ by 5 eV. The sphere's plasmon needs ε₁ near −3.5 and a small ε₂.", "From 4.03 eV to 4.62 eV, ε₁ is negative for one polarisation and positive for another, and that is the widest of several such stretches. But to count as hyperbolic it has to be larger in size than ε₂ in both, and no such range is 0.05 eV wide. Within that stretch it comes nearest at 4.44 eV, where ε is −1.4 + 7.6i across c and 0.75 + 8.1i along c.", "The remaining notes are on the crystal's structure and ground state.", "The magnetic order is undecided, since a rougher run with opposed spins, which are slight within the atomic spheres, ended near or below parallel spins and wasn't followed up. DFT often gives a metal weak moments that the real one lacks, so this one's may not be real."]}, "run_times": {"this_property": ["r²SCAN single point with independent-particle optics (6 atoms, 588 k-points, 147-point k-mesh for the optics, 125 bands, k·p interpolation between the k-points, spin-polarised): 2.3 min on 4 vCPUs (AMD EPYC)."]}}